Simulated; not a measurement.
{"formula": "Cs3RbAg2F9", "space_group": "P-3m1", "property": "Bader charges", "method": {"name": "r²SCAN, with Bader's analysis of the density", "program": "our DFT code", "known_error": "In our tests on over 100 crystals, our DFT code's and VASP's mean charges of an element differed by 0.01 e in the median, and by about 0.3 e at most, in perchlorates, where our DFT code's match a calculation with all the electrons."}, "notes": ["Sites are numbered by element in the order of the structure's list, and are given only where an element's atoms differ by 0.05 e or more.", "A range is over the atoms of one site, which the magnetic order or its distortion makes unlike.", "A Bader charge is not an oxidation state: in a salt it's usually smaller, and in an alloy it also counts how the atoms share the space.", "Our own script averages the atoms' charges, and gives any maximum of the density on a bond between two like atoms of a non-metal or metalloid to those atoms.", "The remaining notes are on the crystal's structure and ground state.", "r²SCAN can choose the wrong magnetic order, or give one to a crystal that really has none."], "caution": "The crystal's structure or ground state is in some doubt; see the notes after the results.", "structure": {"cell": {"a": 6.437, "c": 8.108}, "sites": [["Cs", "1a", 0, 0, 0], ["Cs", "2d", "1/3", "2/3", 0.3345], ["Rb", "1b", 0, 0, 0.5], ["Ag", "2d", "1/3", "2/3", 0.8575], ["F", "3e", 0.5, 0, 0], ["F", "6i", 0.1812, 0.8188, 0.7047]], "relaxed_in": "r²SCAN", "starting_structure": "a calculated one from the Alexandria database"}, "values": {"mean_charges_e": {"Cs": 0.92, "Rb": 0.9, "Ag": 1.39, "F": -0.72}, "charges_of_unlike_sites_e": {"F1": -0.69, "F2": {"from": -0.77, "to": -0.71}}, "mean_basin_volumes_Å3": {"Cs": 34.4, "Rb": 22.5, "Ag": 13.5, "F": 15.3}}, "ground_state": {"method": "r²SCAN", "program": "our DFT code", "energy_above_hull_meV_per_atom": 24, "magnetic_order": "antiferromagnetic"}, "notes_on_the_results": {"notes": ["The remaining notes are on the crystal's structure and ground state.", "In its magnetic order, a distortion strains the crystal by up to 2.0% and shifts atoms by up to 0.05 Å, which is averaged out in the structure that is given.", "Without a U, the gap in r²SCAN of a compound with moments on an open d shell can be several times too narrow."]}, "run_times": {"this_property": ["Our DFT code, r²SCAN single point with Bader charges (30 atoms, 72 k-points, spin-polarised): 77 s on 16 vCPUs (Intel Xeon)."]}}